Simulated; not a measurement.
{"formula": "BaPt2In2", "space_group": "I4/mmm", "property": "optical response and colour of a metal", "method": {"name": "r²SCAN", "program": "dft", "known_error": "In our tests on 21 metals, its reflectance near 633 nm missed the measured one by 4 percentage points in the median, but by 19 to 28 in copper, TiN and AuAl₂, and in an earlier test by 38 in VN."}, "notes": ["The spectrum is that of independent particles, without local fields or spin–orbit coupling. The free electrons' damping isn't calculated, but taken as 0.1 eV. The transitions between bands are smeared by 0.1 eV, and their lifetimes, which would smooth peaks and dips, are left out.", "A reflectance is a flat surface's at normal incidence, and the colour is that of its mirror reflection in daylight. They and ε are means over polarisations. The film is free-standing and has that mean ε, and the sunlight is AM1.5G. The sphere is far smaller than the wavelength, and a value for a range is a mean over photon energy. The dip is the lowest clear local minimum from 390 to 750 nm, and its place is only rough.", "The lowest plasmon is taken as the first energy at which ε₁ rises through zero with an ε₂ under 2, or under 5 if that zero is sharp. The strongest peak of energy loss can lie far higher. Over 8 eV ε₁ often grazes zero, so the plasmon can be many eV wide, and another zero could have counted. Its energy hasn't been tested against measurement."], "caution": "The crystal's structure or ground state is in some doubt; see the notes after the results.", "structure": {"cell": {"a": 4.56, "c": 11.675}, "sites": [["Ba", "2a", 0, 0, 0], ["Pt", "4e", 0, 0, 0.3841], ["In", "4d", 0, 0.5, 0.25]], "relaxed_in": "r²SCAN", "starting_structure": "a calculated one from the Materials Project"}, "values": {"unscreened_plasma_energy_of_free_electrons_eV": 5.34, "least_unscreened_plasma_energy_over_polarisations_eV": 4.57, "polarisation_of_plasmon_and_onset": "across c", "lowest_plasmon_eV": 11.11, "interband_onset_eV": null, "reflectance_percent": {"450 nm": 48, "550 nm": 44, "633 nm": 57, "650 nm": 60}, "permittivity_at_633_nm": {"ε1": -5.8, "ε2": 8.6}, "dip_in_reflectance": {"wavelength_nm": 520, "reflectance_percent": 42}, "interband_ε2": {"0.5 eV": 38, "0.75 eV": 38, "1 eV": 31, "1.25 eV": 19, "1.5 eV": 15, "2 eV": 8.0, "3 eV": 9.6, "5 eV": 4.8}, "plasmonic_quality_−ε1/ε2_at_633_nm": 0.68, "colour_CIELAB": {"L*": 74, "a*": 10, "b*": -1, "C*": 10}, "sunlight_absorbed_by_an_opaque_piece_percent": 37, "daylight_through_a_10_nm_film_percent": 42, "width_of_hyperbolic_range_eV": 0.0, "absorption_of_a_small_sphere_in_water_um2_per_um3": {"400 to 700 nm": 24, "700 to 1350 nm": 6.5}, "mean_interband_ε2_from_800_to_2500_nm": 28}, "ground_state": {"method": "r²SCAN", "program": "dft", "energy_above_hull_meV_per_atom": 1, "magnetic_order": "none"}, "notes_on_the_results": {"notes": ["The free electrons' plasma energy is 5.34 eV (5.7 across c and 4.6 along c). The plasmon is given for light polarised across c, where the crystal conducts best. That polarisation's ε₁ first rises through zero at 2.25 eV, but with an ε₂ of 9.3 that is too damped to count as a plasmon. The lowest zero that is sharp, or has little loss, is the plasmon at 11.11 eV.", "Up to 8 eV, the mean ε₂ of the transitions between bands has a local peak of 12 at 2.6 eV. For light polarised across c, the ε₂ of the transitions between bands is already over 1 at 0.3 eV, the lowest energy that is looked at, so no onset is given. A clear window, in which it stays under 1 just above the plasmon, is looked for only where the plasmon lies under 5 eV.", "At 633 nm, by axis, ε is −3.2 + 8.7i across c and −11 + 8.3i along c. Depending on the polarisation, it reflects 49% across c and 73% along c, a contrast of 23 points by the unrounded values.", "Between 0.5 and 5 eV, a small sphere of it in water absorbs with its most prominent peak at 2.19 eV, where its cross-section for each volume is 25 μm² per μm³ and ε is −4.5 + 7.7i for the polarisation that absorbs most. By 5 eV that cross-section has risen further, to 87. The sphere's plasmon needs ε₁ near −3.5 and a small ε₂.", "From 5.93 eV to 6.89 eV, ε₁ is negative for one polarisation and positive for another, and that is the widest of several such stretches. But to count as hyperbolic it has to be larger in size than ε₂ in both, and no such range is 0.05 eV wide. Within that stretch it comes nearest at 6.64 eV, where ε is −0.54 + 4.0i across c and 0.81 + 4.1i along c.", "The remaining notes are on the crystal's structure and ground state.", "Learned potentials relaxed some other structures of this formula and put them higher, and DFT didn't calculate them, so one may still be lower."]}, "run_times": {"this_property": ["r²SCAN single point with independent-particle optics (5 atoms, 512 k-points, 89 bands, k·p interpolation between the k-points): 70 s on 4 vCPUs (AMD EPYC)."]}}